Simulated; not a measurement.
{"formula": "Zn4B6O12S", "space_group": "I-43m", "property": "band gap under pressure", "method": {"name": "r²SCAN, from cells of slightly less and more volume with the shape and atoms relaxed, at 0 K", "program": "dft", "known_error": "In our tests of r²SCAN on nine mostly stiff crystals without moments, the gap's dE/d ln V was on average 1.0 eV from the measured one and its dE/dP 7 meV per GPa, though a soft crystal's error per GPa can be many times that."}, "notes": ["The remaining notes are on the crystal's structure and ground state.", "The gap in r²SCAN is typically 20 to 30% too narrow, by our tests."], "structure": {"cell": {"a": 7.622}, "sites": [["Zn", "8c", 0.1711, 0.1711, 0.1711], ["B", "12d", 0.25, 0.5, 0], ["O", "24g", 0.1429, 0.1429, 0.425], ["S", "2a", 0, 0, 0]], "relaxed_in": "r²SCAN", "starting_structure": "a measured one from the Crystallography Open Database"}, "values": {"gap_slope_with_pressure_meV_per_GPa": 37.5, "gap_slope_with_log_volume_eV": -7.19, "least_direct_gap_slope_with_log_volume_eV": -7.19, "hydrostatic_bulk_modulus_GPa": 192}, "ground_state": {"method": "r²SCAN", "program": "dft", "energy_above_hull_meV_per_atom": 0, "band_gap_eV": 5.37, "magnetic_order": "none"}, "notes_on_the_results": {"notes": ["With 2% less and more volume (steps of 0.02 in ln V), and the shape and atoms relaxed, the pressure changes by +3.99 and −3.68 GPa, which is a bulk modulus of 192 GPa.", "The r²SCAN gap changes by +142 meV when squeezed and by −145 meV when stretched, so dE/d ln V is −7.19 eV and dE/dP is 37.5 meV per GPa.", "The gap stays direct, so the least direct gap has nearly the same slope."]}, "run_times": {"this_property": ["r²SCAN relaxation in a fixed cell, 3 runs (23 atoms, 6×6×6 k-mesh): from 8 s (1 step) to 15 s (3 steps) on 16 vCPUs (AMD EPYC), summing to 35 s.", "r²SCAN single point with band energies, 3 runs (23 atoms, 4×4×4 k-mesh, bands at 22 k-points): 12 to 14 s each on 4 vCPUs (AMD EPYC), summing to 40 s.", "Together these used 12 vCPU-minutes."]}}